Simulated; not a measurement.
{"formula": "Sr6Bi3Sb", "space_group": "P2_1/c", "property": "effective masses", "method": {"name": "r²SCAN+rVV10 without spin–orbit coupling or phonons, as the bare bands' conductivity masses, averaged over each edge's carriers at 300 K", "program": "The DFT code and BoltzTraP2 26.3.1", "known_error": "Without spin–orbit coupling, masses in compounds of Tl, Pb, Bi, Po or At can be far off, and in our tests on two lead chalcogenides were about four times the measured ones or more."}, "notes": ["A carrier's mass is the harmonic mean over directions.", "The distance to the next band is the least at one k-point, among the states within 0.1 eV of the edge.", "Spin–orbit coupling on its heavy atoms can change the masses markedly.", "The remaining notes are on the crystal's structure and ground state.", "The ground state's two gaps alone don't show whether spin–orbit coupling has inverted the bands.", "Without spin–orbit coupling, the gap in r²SCAN+rVV10 of a compound of Pb, Bi or Po can be far wider than the real one, as it is in PbTe and Bi₂Te₃.", "With spin–orbit coupling a gap in r²SCAN+rVV10 is usually too narrow, unless the bands are inverted, so it needn't be nearer the real one than the gap without."], "caution": "Some of these results are doubtful; see the notes after them.", "values": {"electron_mass_mₑ": 0.14, "electron_masses_by_direction_mₑ": {"at 13° from the normal to the ab plane": 0.13, "along b": 0.15, "at 13° from a": 0.16}, "electron_density_of_states_mass_mₑ": 0.13, "effective_density_of_conduction_states_at_300_K_per_cm3": 1.2e+18, "conduction_bottom_at": "Γ", "distance_to_the_next_conduction_band_eV": 0.43, "hole_mass_mₑ": 1.3, "hole_masses_by_direction_mₑ": {"at 12° from c": 0.68, "along b": 1.9, "at 12° from the normal to the bc plane": 2.7}, "hole_density_of_states_mass_mₑ": 1.5, "effective_density_of_valence_states_at_300_K_per_cm3": 4.4e+19, "valence_top_at": "Γ", "distance_to_the_next_valence_band_eV": 0.0}, "structure": {"cell": {"a": 8.258, "b": 8.828, "c": 14.233, "beta": 124.95}, "sites": [["Sr", "4e", 0.1137, 0.1832, 0.4311], ["Sr", "4e", 0.2405, 0.6902, 0.4227], ["Sr", "4e", 0.4065, 0.0802, 0.2516], ["Bi", "2a", 0, 0, 0], ["Bi", "4e", 0.2207, 0.0798, 0.7468], ["Sb", "2d", 0.5, 0, 0.5]], "relaxed_in": "r²SCAN+rVV10", "starting_structure": "a calculated one from the Alexandria database"}, "ground_state": {"method": "r²SCAN+rVV10", "program": "dft", "energy_above_hull_meV_per_atom": 89, "magnetic_order": "none"}, "notes_on_the_results": {"notes": ["Spin–orbit coupling may invert these bands, which would make these masses false."]}, "run_times": {"this_property": ["r²SCAN+rVV10 single point with band energies, 6 runs (20 atoms, 36 k-points): from 23 s (bands at 25 k-points) to 81 s (bands at 320 k-points) on 16 vCPUs (AMD EPYC), summing to 5.8 min.", "BoltzTraP2, band interpolation and Boltzmann transport (20 atoms, 9 bands, 573 irreducible k-points): 9 s on 4 vCPUs (AMD EPYC).", "Together these used 93 vCPU-minutes."]}}